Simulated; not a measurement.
{"formula": "LuNi4B", "space_group": "P6/mmm", "property": "dilute substitutional solute", "of": {"solute": "Ca"}, "method": {"name": "r²SCAN supercell, relaxed in a fixed cell and corrected for its strain", "program": "dft", "known_error": "In pure non-magnetic metals, plain r²SCAN missed 22 measured heats of solution by 0.13 eV on average and up to 0.5, 32 changes of volume by 0.6 Å³ and up to 3.8, with transition metals' the worst, and 18 bindings with a vacancy by 0.07 eV and up to 0.2, and all three heats at saturation were 0.3 to 0.7 eV too high; no compound was checked."}, "notes": ["One atom of Ca took the place of one of Lu or Ni or B in a supercell of 96 atoms that repeats every 9.8 Å, and the atoms were relaxed in the fixed cell. Each of five unlike sites was calculated.", "An element's sites are numbered in the order in which the structure lists them."], "structure": {"cell": {"a": 4.883, "c": 6.868}, "sites": [["Lu", "1a", 0, 0, 0], ["Lu", "1b", 0, 0, 0.5], ["Ni", "2c", "1/3", "2/3", 0], ["Ni", "6i", 0.5, 0, 0.2906], ["B", "2d", "1/3", "2/3", 0.5]], "relaxed_in": "r²SCAN", "starting_structure": "a calculated one from the Materials Project"}, "values": {"replaces": "Lu", "site": ["Lu", "1b", 0, 0, 0.5], "heat_of_solution_from_its_element_eV": -0.67, "chemical_potential_of_the_replaced_atom_for_that_heat_from_its_element_eV": -1.89, "heat_of_solution_at_saturation_eV": -0.01, "change_of_volume_Å3_per_solute_atom": 1.5}, "ground_state": {"method": "r²SCAN", "program": "dft", "energy_above_hull_meV_per_atom": 0, "magnetic_order": "none"}, "notes_on_the_results": {"notes": ["Its heat of solution on Lu2 is −0.67 eV, counted from fcc Ca (space group Fm-3m), so dissolving it gives off heat. That is for the growth of the host that favours the solute most, with a chemical potential, counted from the element at 0 K, of −1.89 eV for Lu, in equilibrium with elemental Ni and solid Lu₂Ni₂₁B₆ from the Materials Project. The heat would be −0.62 eV on Lu1, 1.43 eV on Ni1, 3.17 eV on Ni2 and 4.72 eV on B, in the growth that favours each. So those differences needn't be site preferences. The Ca prefers the site of Lu2 to that of Ni1 by 2.40 eV where the host is grown poorest in Lu, the site of Lu2 to that of Ni1 by 1.22 eV where it is poorest in Ni, and the site of Lu2 to that of Ni1 by 1.86 eV where it is poorest in B. At saturation the heat on Lu2 is −0.01 eV, with chemical potentials, counted from the elements at 0 K, of −0.58 eV for Ca and −1.81 eV for Lu, in equilibrium with solid CaNi₄B from the Materials Project. With little or no cost even then, it may dissolve far beyond the dilute limit, or form a compound that isn't listed.", "With the Ca on Lu2, relaxing moves the nearest atoms: 6 B by 0.01 Å outwards; 12 Ni by 0.02 Å outwards. The Ca stays on the site, and as nearest neighbours has 6 B at 2.83 Å and 12 Ni at 2.85 Å. By the cell's stress and the host's bulk modulus, each atom of Ca would swell the crystal by 1.5 Å³, or 13% of a mean atom's volume. This state has no moments, and no run started with one on the solute.", "On Lu1 the Ca would change the volume by +2.6 Å³, and has 18 Ni at 2.87 to 3.17 Å and 2 Lu at 3.42 Å. On Ni1 it would change the volume by +14.6 Å³, and has 9 Ni at 2.59 to 2.80 Å and 3 Lu at 3.04 Å. On Ni2 it would change the volume by +15.2 Å³, ends 0.63 Å off the site, and has 6 Ni at 2.38 to 2.61 Å and 2 B at 2.59 Å. On B it would change the volume by +19.7 Å³, and has 6 Ni at 2.33 Å and 3 B at 2.67 Å.", "No site between the atoms was calculated. Each cell was relaxed again after the Ca had been pushed 0.3 Å off its place, so that no symmetry could hold it. That gained no more than 0.02 eV. A lower form may still have been missed. Zero-point motion and the entropy of vibrations are left out."]}, "run_times": {"this_property": ["Choice of a supercell: 2 s on 16 vCPUs (Intel Xeon).", "r²SCAN single point, 3 runs (12 atoms, 1,440 k-points): 38 to 42 s each on 4 vCPUs (Intel Xeon), summing to 2.0 min.", "r²SCAN single point, 10 runs (96 atoms): from 1.9 min (18 k-points, spin-polarised) to 11 min (180 k-points) on 16 vCPUs (Intel Xeon), summing to 48 min.", "r²SCAN relaxation in a fixed cell, 15 runs (96 atoms, 18 k-points): from 47 s (4 steps) to 6.3 min (5 steps) on 16 vCPUs (Intel Xeon), summing to 48 min.", "Together these used 26 vCPU-hours.", "Its runs, timed or not, include those on the perfect crystal, but not any shared ones behind its elements' energies and its competing phases."]}}